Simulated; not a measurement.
{"formula": "CdGaPS", "space_group": "R3m", "property": "surface energy and band edges", "of": {"face": "(0 1 -1 5)", "terminations": ["Ga, with P at 0.41 Å beneath it as cut", "S, with Cd at 0.15 Å beneath it as cut"]}, "method": {"name": "r²SCAN on a slab", "program": "dft"}, "notes": ["The cut breaks 2.9 Cd–P (2.52 Å), 2.9 Cd–S (2.54 Å) and 2.9 Ga–P (2.39 Å) bonds per nm², for the two new faces together.", "The slab's two sides differ, so its energy and stress are their means, and any pair of numbers is in the order of the terminations.", "The slab is bare and stoichiometric. A learned potential (PET-OMat) chose its cut.", "The remaining notes are on the crystal's structure and ground state.", "The gap in r²SCAN is typically 20 to 30% too narrow, by our tests."], "caution": "Some of these results are doubtful; see the notes after them.", "structure": {"cell": {"a": 3.949, "c": 19.997}, "sites": [["Cd", "3a", 0, 0, 0], ["Ga", "3a", 0, 0, 0.4949], ["P", "3a", 0, 0, 0.1261], ["S", "3a", 0, 0, 0.6112]], "relaxed_in": "r²SCAN", "starting_structure": "a calculated one, made by putting other elements into a structure from the Materials Project or the Crystallography Open Database and relaxing it with the learned potential PET-OMat", "slab": {"atoms": 32, "thickness_A": 20.8, "surface_cell": {"a": 3.95, "b": 8.99, "gamma": 77.3}}}, "values": {"mean_surface_energy_J_per_m2": null, "ionisation_energy_eV": null, "electron_affinity_eV": null}, "ground_state": {"method": "r²SCAN", "program": "dft", "energy_above_hull_meV_per_atom": 39, "magnetic_order": "none"}, "notes_on_the_results": {"notes": ["As cut, the slab has an electric field inside, from a polar cut or from charge that passes between its sides, and it wasn't relaxed. Another termination of this face needn't have one. Such a field tilts a slab's levels, and makes its energy depend on its thickness. So its figures are unreliable, and none is given as a value."], "on_the_method": {"known_error": "None applies, since it gives no value."}}, "run_times": {"this_property": ["The learned potential PET-OMat, first guess at the structure, which DFT may not use (4 atoms): 11 s on 4 vCPUs (AMD EPYC).", "The learned potential PET-OMat, screening and relaxations of candidate slabs, 5 runs (at most 128 atoms): from 38 s (1 face) to 2.4 min (12 faces) on 16 vCPUs, summing to 5.5 min.", "r²SCAN relaxation in a fixed cell (28 atoms, 9 k-points, cell with vacuum, 4 steps): 45 s on 4 vCPUs (Intel Xeon 6975P-C).", "r²SCAN relaxation in a fixed cell (40 atoms, 9 k-points, cell with vacuum, 4 steps): 33 s on 16 vCPUs (AMD EPYC).", "r²SCAN single point, 12 runs: from 10 s (28 atoms, 9 k-points, cell with vacuum) to 2.6 min (32 atoms, 98 k-points, cell with vacuum) on 16 vCPUs (AMD EPYC), summing to 12 min.", "r²SCAN single point, 8 runs: from 7 s (4 atoms, 144 k-points) to 2.0 min (4 atoms, 2,450 k-points) on 4 vCPUs, summing to 4.8 min.", "r²SCAN single point with band energies (40 atoms, 9 k-points, bands at 20 k-points, cell with vacuum): 54 s on 16 vCPUs (AMD EPYC).", "r²SCAN single point with band energies (4 atoms, 108 k-points, bands at 1 k-point): 5 s on 4 vCPUs (AMD EPYC).", "HSE06 single point (4 atoms, 108 k-points): 7 s on 16 vCPUs (AMD EPYC).", "HSE06 single point (28 atoms, 4 k-points, cell with vacuum): 4.8 min on 16 vCPUs (AMD EPYC).", "Together these used 6.7 vCPU-hours.", "These runs were for 6 cuts of its faces together."]}}